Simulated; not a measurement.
{"series": "The resistivity of H between the sites in conductors for wiring", "what_changes": "the conductor, and the site in a compound", "about": "These values are gathered from the members' own records, and the series may have further members that aren't given here. A pair of members is compared in the methods that have both. The methods disagree on it if two put it in opposite orders, each by more than any stated margin, and it's otherwise too close to tell if one is within that margin. Signs are counted likewise. A percentage is null where the mean size is within the margin. Agreement between methods doesn't show that they're right.", "quantities": [{"quantity": "the added resistivity in the dilute limit, in µΩ·cm per at.%, as a mean over directions", "methods_and_checks": ["The cold residual resistivity of a lone relaxed defect, by plane-wave PAW DFT, with no spin–orbit coupling. This method passed its lab check on elemental metals. The main method differed from the measured residual resistivities of 67 solutes and vacancies, in 12 elemental metals, by 30% on average, where our limit for passing is 35%. The 6 vacancies were off by a factor of 1.6 on average (5 too high), and the 12 solutes in cobalt by a factor of 1.6 on average (11 too low). The worst was a magnetic solute, too low by a factor of 4.9 in r²SCAN, but within a quarter in three other functionals. The main method differed from 6 less certain values, among them Ru's only two, by a factor of 2.3 on average. We found no measurement for Rh, Ir or a compound."], "members": [{"member": "Cu: H between the sites", "r²SCAN": 1.36, "PBEsol": 1.23, "RPBE": 1.43, "LAK": 1.55}, {"member": "Al3Sc: H between the sites", "note": "Another form lies within 0.04 eV, and may be the real one.", "r²SCAN": 2.11, "PBEsol": 1.98, "RPBE": 2.2, "LAK": 2.21}, {"member": "CoSi2: H between the sites", "r²SCAN": 1.28, "PBEsol": 1.23, "RPBE": 1.28, "LAK": 1.3}, {"member": "CuAl2: H between the sites", "r²SCAN": 2.32, "PBEsol": 2.01, "RPBE": 1.94, "LAK": 2.37}, {"member": "Ir: H between the sites", "note": "Spin–orbit coupling, which these values lack, raises the small cell's by 22%.", "r²SCAN": 0.213, "PBEsol": 0.211, "RPBE": 0.215, "LAK": 0.23}, {"member": "Mo: H between the sites", "r²SCAN": 0.631, "PBEsol": 0.601, "RPBE": 0.629, "LAK": 0.688}, {"member": "NiAl: H between the sites", "r²SCAN": 1.51, "PBEsol": 1.45, "RPBE": 1.48, "LAK": 1.58}, {"member": "NiSi: H between the sites", "r²SCAN": 0.752, "PBEsol": 0.71, "RPBE": 0.732, "LAK": 0.78}, {"member": "Rh: H between the sites", "r²SCAN": 0.154, "PBEsol": 0.156, "RPBE": 0.159, "LAK": 0.156}, {"member": "Ru: H between the sites", "r²SCAN": 0.306, "PBEsol": 0.299, "RPBE": 0.308, "LAK": 0.329}, {"member": "RuAl: H between the sites", "r²SCAN": 0.65, "PBEsol": 0.612, "RPBE": 0.643, "LAK": 0.708}, {"member": "Ta: H between the sites", "r²SCAN": 0.685, "PBEsol": 0.641, "RPBE": 0.68, "LAK": 0.737}, {"member": "TiSi2: H between the sites", "r²SCAN": 1.13, "PBEsol": 1.08, "RPBE": 1.15, "LAK": 1.15}, {"member": "Al3Ti: H between the sites", "r²SCAN": 1.26, "PBEsol": 1.22, "RPBE": 1.26, "LAK": 1.27}, {"member": "Al3Zr: H between the sites", "r²SCAN": 2.58, "PBEsol": 2.57, "RPBE": 2.66, "LAK": 2.57}, {"member": "Al: H between the sites", "r²SCAN": 0.863, "PBEsol": 0.677, "RPBE": 0.68, "LAK": 0.911}, {"member": "Co2Si: H between the sites"}, {"member": "Co: H between the sites"}, {"member": "CuAl: H between the sites", "r²SCAN": 2.17, "PBEsol": 2.15, "RPBE": 2.22, "LAK": 2.22}, {"member": "IrAl: H between the sites", "note": "Spin–orbit coupling, which these values lack, raises the small cell's by 67%.", "r²SCAN": 9.64, "PBEsol": 9.04, "RPBE": 8.76, "LAK": 9.71}, {"member": "Mo3Al: H between the sites", "r²SCAN": 1.33, "PBEsol": 1.25, "RPBE": 1.34, "LAK": 1.59}, {"member": "Mo3Si: H between the sites", "r²SCAN": 1.15, "PBEsol": 1.13, "RPBE": 1.15, "LAK": 1.15}, {"member": "Nb: H between the sites", "r²SCAN": 0.709, "PBEsol": 0.665, "RPBE": 0.7, "LAK": 0.781}, {"member": "NbSi2: H between the sites", "r²SCAN": 3.07, "PBEsol": 3.1, "RPBE": 3.11, "LAK": 3.13}, {"member": "Ni2Al3: H between the sites", "r²SCAN": 3.36, "PBEsol": 3.06, "RPBE": 3.25, "LAK": 3.01}, {"member": "Ni2Si: H between the sites", "r²SCAN": 1.3, "PBEsol": 1.26, "RPBE": 1.29, "LAK": 1.4}, {"member": "Ni3Al: H between the sites"}, {"member": "NiSi2: H between the sites", "note": "By our own energies silicon separates from this compound before it reaches its exact composition. Even beside silicon, Ni would occupy more than 2% of the Si sites at 400 °C in r²SCAN and RPBE, though not in PBEsol, so the real crystal may never be dilute in its defects. ", "r²SCAN": 0.583, "PBEsol": 0.607, "RPBE": 0.582, "LAK": 0.57}, {"member": "RhAl: H between the sites", "r²SCAN": 6.1, "PBEsol": 6.16, "RPBE": 6.34, "LAK": 5.99}, {"member": "RuSi (CsCl type): H between the sites", "note": "The small cell's value is 24% higher, so the large one's may not have converged.", "r²SCAN": 1.51, "PBEsol": 1.33, "RPBE": 1.31, "LAK": 1.6}, {"member": "TaSi2: H between the sites", "r²SCAN": 3.24, "PBEsol": 3.18, "RPBE": 3.28, "LAK": 3.33}, {"member": "TiAl: H between the sites"}, {"member": "TiSi2 (C49): H between the sites", "r²SCAN": 3.95, "PBEsol": 3.7, "RPBE": 3.9, "LAK": 4.09}, {"member": "W: H between the sites", "r²SCAN": 0.569, "PBEsol": 0.628, "RPBE": 0.606, "LAK": 0.513}, {"member": "ZrSi2: H between the sites", "r²SCAN": 4.31, "PBEsol": 3.76, "RPBE": 4.08, "LAK": 4.85}, {"member": "Ag: H between the sites", "r²SCAN": 2.21, "PBEsol": 1.85, "RPBE": 2.31, "LAK": 2.81}, {"member": "Au: H between the sites", "r²SCAN": 1.29, "PBEsol": 1.01, "RPBE": 1.29, "LAK": 1.81}, {"member": "Ni: H between the sites"}, {"member": "Pd: H between the sites"}, {"member": "Pt: H between the sites"}, {"member": "V: H between the sites"}]}]}